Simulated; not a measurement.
{"formula": "Sr3CaMg2", "space_group": "P4/mmm", "property": "plasma frequency and Fermi velocity", "method": {"name": "r²SCAN", "program": "The DFT code and BoltzTraP2 26.3.1", "known_error": "In our tests on 28 metals, its plasma frequencies missed the measured ones by 13% in the median and were mostly too high, most of all in the magnets Fe and FeSn, at 1.7 and 2.6 times the measured."}, "notes": ["BoltzTraP2 interpolated the bands from 1360 irreducible k-points. The sums over the Fermi surface are at 300 K, without spin–orbit coupling. The plasma frequency is Drude's, unscreened. All electrons are taken to have one mean free path λ, which isn't calculated. Correlations that make electrons heavier are left out."], "structure": {"cell": {"a": 4.189, "c": 14.115}, "sites": [["Sr", "1a", 0, 0, 0], ["Sr", "2g", 0, 0, 0.297], ["Ca", "1d", 0.5, 0.5, 0.5], ["Mg", "2h", 0.5, 0.5, 0.1498]], "relaxed_in": "r²SCAN", "starting_structure": "a calculated one from the Alexandria database"}, "values": {"plasma_frequency_eV": 3.65, "rms_fermi_velocity_1e5_m_per_s": 4.6, "resistivity_times_mean_free_path_1e-16_ohm_m2": 18.7, "lowest_plasma_frequency_eV": 3.34, "highest_plasma_frequency_eV": 3.79, "resistivity_times_mean_free_path_along_best_axis_1e-16_ohm_m2": 17.9, "resistivity_times_mean_free_path_along_worst_axis_1e-16_ohm_m2": 20.6}, "ground_state": {"method": "r²SCAN", "program": "dft", "energy_above_hull_meV_per_atom": 41, "magnetic_order": "none"}, "notes_on_the_results": {"notes": ["The plasma frequency is 3.79 eV in the ab plane and 3.34 along c, with a root mean square of 3.65. On their own k-mesh, these sums have 0.99 states per eV and atom at the Fermi level.", "The resistivity times λ is 17.9 × 10⁻¹⁶ Ω m² in the ab plane and 20.6 along c, with a harmonic mean of 18.7."]}, "run_times": {"this_property": ["r²SCAN single point with band energies, 2 runs (6 atoms, 196 k-points): 11 s (bands at 98 k-points) and 14 s (bands at 44 k-points) on 4 vCPUs (AMD EPYC).", "r²SCAN single point with band energies, 7 runs (6 atoms, 196 k-points): from 7 s (bands at 225 k-points) to 20 s (bands at 1,360 k-points) on 16 vCPUs (AMD EPYC), summing to 79 s.", "BoltzTraP2, band interpolation and Boltzmann transport, 5 runs (6 atoms, 6 bands): from 6 s (44 irreducible k-points) to 15 s (1,360 irreducible k-points) on 4 vCPUs (Intel Xeon), summing to 42 s.", "Together these used 26 vCPU-minutes."]}}